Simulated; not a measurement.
{"formula": "Hf2ZrNiPd3As4", "space_group": "Pm", "property": "plasma frequency and Fermi velocity", "method": {"name": "r²SCAN", "program": "The DFT code and BoltzTraP2 26.3.1", "known_error": "In our tests on 28 metals, its plasma frequencies missed the measured ones by 13% in the median and were mostly too high, most of all in the magnets Fe and FeSn, at 1.7 and 2.6 times the measured."}, "notes": ["BoltzTraP2 interpolated the bands from 2126 irreducible k-points. The sums over the Fermi surface are at 300 K, without spin–orbit coupling. The plasma frequency is Drude's, unscreened. All electrons are taken to have one mean free path λ, which isn't calculated. Correlations that make electrons heavier are left out."], "caution": "Some of these results are doubtful; see the notes after them.", "values": {"plasma_frequency_eV": 0.97, "rms_fermi_velocity_1e5_m_per_s": 2.75, "resistivity_times_mean_free_path_1e-16_ohm_m2": 153, "lowest_plasma_frequency_eV": 0.71, "highest_plasma_frequency_eV": 1.1, "resistivity_times_mean_free_path_along_best_axis_1e-16_ohm_m2": 105, "resistivity_times_mean_free_path_along_worst_axis_1e-16_ohm_m2": 298}, "structure": {"cell": {"a": 6.56, "b": 3.882, "c": 7.589, "beta": 90.13}, "sites": [["Hf", "1a", 0, 0, 0], ["Hf", "1a", 0.4947, 0, 0.8733], ["Zr", "1b", 0.5731, 0.5, 0.4927], ["Ni", "1b", 0.6656, 0.5, 0.1231], ["Pd", "1a", 0.4095, 0, 0.2411], ["Pd", "1a", 0.8875, 0, 0.616], ["Pd", "1b", 0.1844, 0.5, 0.7416], ["As", "1a", 0.2851, 0, 0.5537], ["As", "1a", 0.8008, 0, 0.2939], ["As", "1b", 0.2768, 0.5, 0.0674], ["As", "1b", 0.7789, 0.5, 0.8221]], "relaxed_in": "r²SCAN", "starting_structure": "a calculated one from the Open Quantum Materials Database"}, "ground_state": {"method": "r²SCAN", "program": "dft", "energy_above_hull_meV_per_atom": 18, "magnetic_order": "none"}, "notes_on_the_results": {"notes": ["The plasma frequency is 1.10 eV along b, 1.06 at 20° from [10−1] and 0.71 at 12° from [101], with a root mean square of 0.97. On their own k-mesh, these sums have 0.084 states per eV and atom at the Fermi level.", "The resistivity times λ is 105 × 10⁻¹⁶ Ω m² along b, 149 at 21° from [10−1] and 298 at 13° from [101], with a harmonic mean of 153.", "In this method it has few carriers, whose number rests on a slight overlap of the bands, so these figures are only rough."]}, "run_times": {"this_property": ["r²SCAN single point with band energies, 8 runs (11 atoms, 216 k-points): from 29 s (bands at 320 k-points) to 94 s (bands at 1,063 k-points) on 16 vCPUs, summing to 8.3 min.", "BoltzTraP2, band interpolation and Boltzmann transport, 4 runs (11 atoms, 4 bands): from 2 s (105 irreducible k-points) to 19 s (2,126 irreducible k-points) on 4 vCPUs (AMD EPYC), summing to 26 s.", "Together these used 2.2 vCPU-hours."]}}